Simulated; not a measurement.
{"formula": "C20H20AsF6O4S8", "space_group": "P-1", "property": "relaxed structure and formation energy", "method": {"name": "r²SCAN+rVV10", "program": "dft", "known_error": "On molecular and organic crystals with hydrogen in our tests, none with a Hubbard U, it put 14 formation energies 0.1 eV per atom below their measured enthalpies, and made volumes 5% too small, on average. Its competing phases and elements may have used any of our builds. Put on one zero, their energies agreed within 0.13 meV per atom in nine of ten, but about one magnetic run in fifty ended in another state."}, "notes": ["The hull is built from a list of measured and predicted phases of these elements, in the same method. Most of those were relaxed by a learned potential and then loosely by DFT, which in a few left the potential's cell as it was.", "The states at the Fermi level are averaged over about 0.1 eV.", "The formation energy leaves out zero-point energy, which matters with so much hydrogen.", "The cohesive energy is relative to free atoms, and not to free molecules.", "An organic compound can lie far above the hull and still keep, since its bonds change only over high barriers.", "The groups are judged by their atoms' distances, and leave out bonds to metals.", "A label such as C1 counts that element's sites, in the structure's order.", "Our list of phases has no other structure of this formula, so none was compared."], "values": {"formation_energy_eV_per_atom": -0.368, "energy_above_hull_meV_per_atom": 249, "cohesive_energy_eV_per_atom": 4.53, "band_gap_eV": 0.0, "states_at_fermi_level_per_eV_per_atom": 0.06, "unenhanced_sommerfeld_coefficient_mJ_per_K2_per_mol_of_atoms": 0.14, "density_g_per_cm3": 1.98, "volume_Å3_per_atom": 10.96, "magnetic_order": "none", "covalent_groups_of_non_metals_per_formula_unit": {"C10H10O2S4": 2, "AsF6": 1}, "dimensions_of_bonding": 0, "is_polar": false, "nearest_neighbours_Å": {"C–H": 1.08, "C–O": 1.34, "C–C": 1.35, "C–S": 1.73, "As–F": 1.74}, "neighbours": {"C1 and C8": "3 H at 1.09 to 1.10 Å and 1 C at 1.49 Å", "C2 and C6": "2 C at 1.35 to 1.49 Å (128° apart) and 1 S at 1.75 Å", "C3 and C10": "2 H at 1.08 to 1.09 Å (110° apart), 1 O at 1.45 Å and 1 C at 1.51 Å (O–C–C 110°)", "C4 and C7": "1 C at 1.37 Å and 2 S at 1.73 to 1.74 Å", "C5 and C9": "1 O at 1.34 to 1.35 Å, 1 C at 1.36 Å (O–C–C 125°) and 1 S at 1.73 to 1.74 Å", "H1, H2, H3, H4, H5, H6, H7, H8, H9 and H10": "1 C at 1.08 to 1.10 Å", "As": "6 F (4 at 1.74 and 2 at 1.75 Å) [AsF₆ octahedron]", "O1 and O2": "2 C at 1.34 to 1.45 Å (110 to 111° apart)", "S1, S2, S3 and S4": "2 C at 1.73 to 1.75 Å (94 to 96° apart)", "F1, F2 and F3": "1 As at 1.74 to 1.75 Å"}, "lowest_mixture_of_other_formulas": [{"formula": "C", "share_of_atoms": 0.314}, {"formula": "(H3O)(HF)F", "space_group": "P2_1/c", "share_of_atoms": 0.237, "formation_energy_eV_per_atom": -1.46, "structure_is_from": "the Materials Project"}, {"formula": "(H3O)F", "space_group": "Pnma", "share_of_atoms": 0.17, "formation_energy_eV_per_atom": -1.363, "structure_is_from": "the Materials Project"}, {"formula": "CH4", "space_group": "I-43m", "share_of_atoms": 0.127, "formation_energy_eV_per_atom": -0.258, "structure_is_from": "the Materials Project"}, {"formula": "S", "share_of_atoms": 0.11}, {"formula": "As2S3", "space_group": "P2_1/c", "share_of_atoms": 0.042, "formation_energy_eV_per_atom": -0.172, "structure_is_from": "the Materials Project"}], "energy_above_that_mixture_meV_per_atom": 249}, "structure": {"cell": {"a": 6.872, "b": 7.514, "c": 14.005, "alpha": 98.44, "beta": 92, "gamma": 114.6}, "sites": [["C", "2i", 0.0975, 0.135, 0.6985], ["C", "2i", 0.1764, 0.3114, 0.6494], ["C", "2i", 0.2399, 0.6538, 0.0871], ["C", "2i", 0.2519, 0.5038, 0.5057], ["C", "2i", 0.2604, 0.5598, 0.2344], ["C", "2i", 0.2676, 0.5052, 0.6911], ["C", "2i", 0.2689, 0.5571, 0.416], ["C", "2i", 0.3151, 0.591, 0.7967], ["C", "2i", 0.3478, 0.7539, 0.2777], ["C", "2i", 0.4344, 0.843, 0.1294], ["H", "2i", 0.0745, 0.9567, 0.3228], ["H", "2i", 0.0923, 0.6748, 0.0921], ["H", "2i", 0.1196, 0.1784, 0.7772], ["H", "2i", 0.181, 0.041, 0.6784], ["H", "2i", 0.2223, 0.6761, 0.8177], ["H", "2i", 0.2534, 0.6029, 0.0119], ["H", "2i", 0.2762, 0.4736, 0.84], ["H", "2i", 0.4189, 0.1794, 0.8734], ["H", "2i", 0.4465, 0.9629, 0.0917], ["H", "2i", 0.4858, 0.6918, 0.815], ["As", "1a", 0, 0, 0], ["O", "2i", 0.2245, 0.4954, 0.1381], ["O", "2i", 0.4158, 0.9086, 0.2299], ["S", "2i", 0.1432, 0.2585, 0.5223], ["S", "2i", 0.1848, 0.382, 0.3091], ["S", "2i", 0.3397, 0.6777, 0.6123], ["S", "2i", 0.3786, 0.8061, 0.4035], ["F", "2i", 0.1536, 0.0734, 0.112], ["F", "2i", 0.1615, 0.8884, 0.9534], ["F", "2i", 0.1693, 0.2211, 0.9637]], "relaxed_in": "r²SCAN+rVV10", "before_relaxation": {"source": "a measured one from the Crystallography Open Database", "space_group": "P-1", "cell": {"a": 6.91, "b": 7.573, "c": 14.167, "alpha": 98.69, "beta": 91.32, "gamma": 114.23}, "sites": [["C", "2i", 0.0995, 0.1366, 0.6982], ["C", "2i", 0.1747, 0.3127, 0.6491], ["C", "2i", 0.243, 0.6527, 0.0943], ["C", "2i", 0.2541, 0.5054, 0.5062], ["C", "2i", 0.2626, 0.5625, 0.2387], ["C", "2i", 0.2657, 0.5041, 0.6912], ["C", "2i", 0.2682, 0.554, 0.418], ["C", "2i", 0.3114, 0.5898, 0.7945], ["C", "2i", 0.3503, 0.7532, 0.2817], ["C", "2i", 0.4342, 0.8426, 0.1348], ["H", "2i", 0.0522, 0.9448, 0.3214], ["H", "2i", 0.1112, 0.6744, 0.0996], ["H", "2i", 0.1205, 0.1806, 0.7679], ["H", "2i", 0.1813, 0.0593, 0.6801], ["H", "2i", 0.2259, 0.664, 0.8113], ["H", "2i", 0.2544, 0.614, 0.0254], ["H", "2i", 0.2755, 0.4841, 0.8322], ["H", "2i", 0.434, 0.1784, 0.8706], ["H", "2i", 0.4435, 0.9454, 0.0971], ["H", "2i", 0.4632, 0.6781, 0.8083], ["As", "1a", 0, 0, 0], ["O", "2i", 0.2279, 0.4988, 0.1433], ["O", "2i", 0.4167, 0.9087, 0.2354], ["S", "2i", 0.145, 0.2605, 0.5231], ["S", "2i", 0.1872, 0.3839, 0.3123], ["S", "2i", 0.3376, 0.6763, 0.6115], ["S", "2i", 0.378, 0.805, 0.4059], ["F", "2i", 0.1457, 0.072, 0.1097], ["F", "2i", 0.1615, 0.8901, 0.9557], ["F", "2i", 0.1672, 0.2189, 0.9646]]}}, "measured": ["Measured at 100 K: a = 6.910 Å, b = 7.573 Å, c = 14.167 Å, α = 98.69°, β = 91.32° and γ = 114.23° (Journal of the American Chemical Society, 2012; COD 4118505). The relaxed volume is 2.8% smaller. In the measured cell, the relaxed fractional coordinates put every atom but H within 0.11 Å of its measured place, and every H within 0.20 Å. A measured place of H is often rough, above all where it was found with X-rays, which hardly see H and put it too near the atom that it is bonded to."], "notes_on_the_results": {"notes": ["DFT reaches this structure both by itself and after a learned potential has taken the relaxation's first steps. No distortion of lower symmetry was looked for, except any that an order of spins or orbitals brings, so the crystal may be unstable against one.", "The strongest bonds, judged by their lengths, form separate C₁₀H₁₀O₂S₄ and AsF₆ groups, and the shortest contact between those is H–F at 2.26 Å. Between atoms other than H it is O–F at 2.86 Å.", "The formation energy is relative to graphite, H₂ molecules, grey As, O₂ molecules, orthorhombic S₈ and F₂ molecules.", "No moments survive from a start with parallel spins.", "Its Fermi level lies about 2.0 eV above a gap of about 0.7 eV, with 7 electrons between them for every 59 atoms, and about 0.2 eV below a gap of about 1.1 eV, with 1 hole between them for every 59 atoms."]}, "run_times": {"relaxation_and_ground_state": ["The learned potential PET-MAD, first guess at the structure, which DFT may not use (59 atoms): 2.0 min on 4 vCPUs (AMD EPYC).", "r²SCAN+rVV10 single point, 5 runs (59 atoms): from 6 s (32 k-points, light settings) to 77 s (168 k-points, spin-polarised) on 16 vCPUs, summing to 2.4 min.", "r²SCAN+rVV10 relaxation, 5 runs (59 atoms): from 20 s (24 k-points, 8 steps) to 81 s (75 k-points, 12 steps) on 16 vCPUs, summing to 4.1 min.", "r²SCAN+rVV10 single point with band energies (59 atoms, 80 k-points, bands at 226 k-points): 50 s on 16 vCPUs (AMD EPYC).", "Together these used 2.1 vCPU-hours."]}}